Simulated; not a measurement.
{"formula": "WCr", "space_group": "Pm-3m", "property": "orbital make-up of the electronic states", "method": {"name": "r²SCAN, with Löwdin's projections of the states", "program": "our DFT code", "known_error": "In our tests on 61 crystals, our DFT code and VASP agreed within 0.05 eV on a centre and 1 point on a share nine times in ten, but another choice of orbitals often changes a share by 10 to 60% of itself, and typically moves a centre by 0.1 eV, or by 0.3 for an early metal's d and 0.7 for a metal's p."}, "notes": ["Our DFT code projects the states on free atoms' orbitals, made orthogonal by Löwdin's method, and our own script averages over energy, so counts and shares are approximate.", "A shell's centre is the mean energy of the middle 80% of its filled states, over all its element's atoms, and its marks are the means around their 10% and 90% points. Its count includes its share of the bonds, so a formally empty shell has one too.", "Energies are from the Fermi level, and states are counted down to −17 eV. A shell may have gaps between its marks, so its centre is a mean and needn't be a level. Weight in a distant band can pull a mark far out, and the centre too.", "Densities of states are of both spins, and are converged to about 5%, except beside narrow peaks and in dips. Those at the Fermi level are averaged over about 0.1 eV, so beside a steep edge they take in its tail.", "The rest of the states lies in shells that aren't named, such as most elements' outer s, or in no orbital, as between the atoms. Most metals' empty p shells aren't projected on, so their neighbours' counts and shares take in part of that weight.", "These states are calculated without spin–orbit coupling, which would split W 5d.", "The remaining notes are on the crystal's structure and ground state.", "r²SCAN puts the magnetic metals Cr, Fe and Co too low in energy beside many of their compounds, so one that has been made can seem unstable, most of all where that element is among its competing phases."], "caution": "The crystal's structure or ground state is in some doubt; see the notes after the results.", "values": {"filled_shells": {"W 5d": {"electrons_per_atom": 4.8, "centre_eV": -3.08, "lower_mark_eV": -5.0, "upper_mark_eV": -1.3}, "Cr 3d": {"electrons_per_atom": 5.2, "centre_eV": -2.28, "lower_mark_eV": -4.5, "upper_mark_eV": -0.8}}, "states_at_the_fermi_level_per_eV_per_atom": 0.47, "mean_states_per_eV_per_atom_in_ranges_from_the_fermi_level": {"−1.5 to 0 eV": 0.84, "−0.3 to 0 eV": 0.49, "0 to 0.3 eV": 0.36, "0 to 1.5 eV": 0.91}, "shares_at_the_fermi_level_percent": {"Cr 3d": 67, "W 5d": 19, "the rest": 13}, "states_at_the_fermi_level_per_eV_per_atom_of_its_element": {"W 5d": 0.18, "Cr 3d": 0.63}}, "structure": {"cell": {"a": 3.011}, "sites": [["W", "1a", 0, 0, 0], ["Cr", "1b", 0.5, 0.5, 0.5]], "relaxed_in": "r²SCAN", "starting_structure": "a calculated one from the Alexandria database"}, "ground_state": {"method": "r²SCAN", "program": "our DFT code", "energy_above_hull_meV_per_atom": 144, "magnetic_order": "ferromagnetic", "kind_of_order_is_decided_in_this_method": false}, "notes_on_the_results": {"notes": ["Within 1.5 eV of the Fermi level the density of states, per eV and atom and averaged over about 0.1 eV, is highest (2.19) at the upper end of that range. Within 1.5 eV of the Fermi level it is lowest (0.34) at +0.20 eV.", "The remaining notes are on the crystal's structure and ground state.", "The magnetic order is undecided, since the lowest states are too close to rank with confidence. DFT often gives a metal weak moments that the real one lacks, so this one's may not be real."]}, "run_times": {"this_property": ["Our DFT code, r²SCAN single point with density of states, 3 runs (2 atoms, 22×22×22 k-mesh for the density of states, spin-polarised): from 14 s (12×12×12 k-mesh) to 21 s (18×18×18 k-mesh) on 4 vCPUs (AMD EPYC), summing to 53 s."]}}